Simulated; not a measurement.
{"formula": "LaZn2Ge2", "space_group": "I4/mmm", "property": "plasma frequency and Fermi velocity", "method": {"name": "r²SCAN", "program": "The DFT code and BoltzTraP2 26.3.1", "known_error": "In our tests on 28 metals, its plasma frequencies missed the measured ones by 13% in the median and were mostly too high, most of all in the magnets Fe and FeSn, at 1.7 and 2.6 times the measured."}, "notes": ["BoltzTraP2 interpolated the bands from 525 irreducible k-points. The sums over the Fermi surface are at 300 K, without spin–orbit coupling. The plasma frequency is Drude's, unscreened. All electrons are taken to have one mean free path λ, which isn't calculated. Correlations that make electrons heavier are left out."], "structure": {"cell": {"a": 4.204, "c": 11.233}, "sites": [["La", "2a", 0, 0, 0], ["Zn", "4d", 0, 0.5, 0.25], ["Ge", "4e", 0, 0, 0.3822]], "relaxed_in": "r²SCAN", "starting_structure": "a calculated one from the Alexandria database"}, "values": {"plasma_frequency_eV": 5.26, "rms_fermi_velocity_1e5_m_per_s": 7.54, "resistivity_times_mean_free_path_1e-16_ohm_m2": 14.2, "lowest_plasma_frequency_eV": 4.21, "highest_plasma_frequency_eV": 6.91, "resistivity_times_mean_free_path_along_best_axis_1e-16_ohm_m2": 8.89, "resistivity_times_mean_free_path_along_worst_axis_1e-16_ohm_m2": 20.3}, "ground_state": {"method": "r²SCAN", "program": "dft", "energy_above_hull_meV_per_atom": 22, "magnetic_order": "none"}, "notes_on_the_results": {"notes": ["The plasma frequency is 4.21 eV in the ab plane and 6.91 along c, with a root mean square of 5.26. On their own k-mesh, these sums have 0.37 states per eV and atom at the Fermi level.", "The resistivity times λ is 20.3 × 10⁻¹⁶ Ω m² in the ab plane and 8.89 along c, with a harmonic mean of 14.2."]}, "run_times": {"this_property": ["r²SCAN single point with band energies, 4 runs (5 atoms, 512 k-points): from 9 s (bands at 89 k-points) to 19 s (bands at 320 k-points) on 4 vCPUs (AMD EPYC), summing to 57 s.", "r²SCAN single point with band energies (5 atoms, 512 k-points, bands at 525 k-points): 5 s on 16 vCPUs (AMD EPYC).", "BoltzTraP2, band interpolation and Boltzmann transport, 3 runs (5 atoms, 3 bands): from 7 s (89 irreducible k-points) to 13 s (525 irreducible k-points) on 4 vCPUs (AMD EPYC), summing to 28 s.", "Together these used 7.0 vCPU-minutes."]}}